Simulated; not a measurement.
{"formula": "LiMnInCl4", "space_group": "P2_1/m", "property": "relaxed structure and formation energy", "method": {"name": "r²SCAN+U+rVV10 (U = 1.7 eV on Mn)", "program": "dft", "known_error": "On oxides and halides with a U in our tests, it missed measured formation enthalpies by 0.03 eV per atom and volumes by 2% on average. Its competing phases and elements may have used any of our builds. Put on one zero, their energies agreed within 0.13 meV per atom in nine of ten, but about one magnetic run in fifty ended in another state."}, "notes": ["The hull is built from a list of measured and predicted phases of these elements, in the same method. Most of those were relaxed by a learned potential and then loosely by DFT, which in a few left the potential's cell as it was.", "The energies of the metals with a U, and of O₂, F₂ and Cl₂, each have a shift that is fitted to measured formation enthalpies.", "A label such as Cl1 counts that element's sites, in the structure's order.", "The formation energy is relative to bcc Li, Mn's fitted energy, fcc In and Cl₂'s fitted energy.", "Our list of phases has no other structure of this formula, so none was compared.", "In our tests on five chlorides and bromides, the gap in r²SCAN with a U was up to 1.5 eV too narrow.", "r²SCAN+U+rVV10 can choose the wrong magnetic order, or give one to a crystal that really has none."], "caution": "Some of these results are doubtful; see the notes after them.", "values": {"formation_energy_eV_per_atom": -1.491, "energy_above_hull_meV_per_atom": 81, "band_gap_eV": 3.82, "gap_is_direct": false, "least_direct_gap_eV": 3.91, "density_g_per_cm3": 3.16, "volume_Å3_per_atom": 23.88, "magnetic_order": "antiferromagnetic", "kind_of_order_is_decided_in_this_method": true, "net_moment_μB_per_formula_unit": 0.0, "dimensions_of_bonding": 2, "is_polar": false, "nearest_neighbours_Å": {"Li–Cl": 2.27, "Mn–Cl": 2.49, "In–Cl": 2.88}, "neighbours": {"Li": "4 Cl (1 at 2.27, 1 at 2.31 and 2 at 2.36 Å), 2 Mn at 3.31 and 3.36 Å and 1 In at 3.54 Å [LiCl₄, with angles of 93, 99, 106 and 125°]", "Mn": "6 Cl at 2.49 to 2.66 Å [MnCl₆ trigonal prism]", "In": "8 Cl at 2.88 to 3.59 Å and 1 Li at 3.54 Å [1 more Cl at 3.99 Å]", "Cl1": "1 Li at 2.31 Å, 1 Mn at 2.49 Å and 1 In at 2.88 Å", "Cl2": "1 Li at 2.27 Å and 1 Mn at 2.56 Å", "Cl3": "1 Li at 2.36 Å, 2 Mn at 2.58 and 2.66 Å and 1 In at 3.10 Å"}, "lowest_mixture_of_other_formulas": [{"formula": "MnInCl3", "space_group": "Pnma", "share_of_atoms": 0.714, "formation_energy_eV_per_atom": -1.373, "structure_is_by_analogy": true}, {"formula": "LiCl", "space_group": "Fm-3m", "share_of_atoms": 0.286, "formation_energy_eV_per_atom": -2.07, "structure_is_from": "the Materials Project"}], "energy_above_that_mixture_meV_per_atom": 81}, "structure": {"cell": {"a": 6.309, "b": 6.703, "c": 7.98, "beta": 97.82}, "sites": [["Li", "2e", 0.1435, 0.25, 0.3099], ["Mn", "2e", 0.6705, 0.25, 0.4467], ["In", "2e", 0.3125, 0.25, 0.9044], ["Cl", "2e", 0.0509, 0.25, 0.5795], ["Cl", "2e", 0.8107, 0.25, 0.1598], ["Cl", "4f", 0.3987, -0.0053, 0.3036]], "relaxed_in": "r²SCAN+U+rVV10 (U = 1.7 eV on Mn)", "before_relaxation": {"source": "a calculated one from the Alexandria database", "space_group": "P2_1/m", "cell": {"a": 6.309, "b": 7.761, "c": 8.546, "beta": 102.93}, "sites": [["Li", "2e", 0.2081, 0.25, 0.3148], ["Mn", "2e", 0.7144, 0.25, 0.3195], ["In", "2e", 0.3014, 0.25, 0.8795], ["Cl", "2e", 0.0232, 0.25, 0.5318], ["Cl", "2e", 0.8891, 0.25, 0.1021], ["Cl", "4f", 0.4573, 0.0224, 0.2766]]}}, "notes_on_the_results": {"notes": ["DFT reaches this structure both by itself and after a learned potential has taken the relaxation's first steps. No distortion of lower symmetry was looked for, except any that an order of spins or orbitals brings, so the crystal may be unstable against one.", "The crystal's relaxation moved far from the starting structure.", "Through its 4 Cl, Li shares edges with 2 Mn and 1 In, and corners with 2 Mn and 6 In. Through its 6 Cl, Mn shares a face with 1 In, edges with 2 Li, 2 Mn and 3 In, and corners with 2 Li and 3 In. Through its 8 Cl, In shares faces with 1 Mn and 2 In, edges with 1 Li and 3 Mn, and corners with 6 Li, 3 Mn and 2 In.", "The strongest bonds, judged by their lengths, form layers, and the shortest contact between those is In–Cl at 3.51 Å.", "Occupations of the d shells' natural orbitals, out of 1 for each spin, with U = 1.7 eV on Mn: Mn, majority 1.00 × 5 and minority 0.09, 0.07, 0.04, 0.03, 0.02.", "The band gap is indirect, from a point near k = (0.28, 0.5, −0.54) to a point near k = (0.5, 0.38, 0). The least direct gap lies at a point near k = (0.5, 0.42, −0.5). Here k is in the reciprocal axes of the conventional cell."]}, "run_times": {"relaxation_and_ground_state": ["The learned potential PET-OMat, first guess at the structure, which DFT may not use (14 atoms): 11 s on 4 vCPUs (Intel Xeon).", "r²SCAN+U+rVV10 single point, 7 runs (14 atoms, spin-polarised): from 23 s (24 k-points) to 43 s (36 k-points, light settings) on 4 vCPUs (Intel Xeon), summing to 3.7 min.", "r²SCAN+U+rVV10 single point, 15 runs (spin-polarised, light settings): from 8 s (28 atoms, 18 k-points) to 24 s (28 atoms, 36 k-points) on 16 vCPUs (Intel Xeon), summing to 3.4 min.", "r²SCAN+U+rVV10 relaxation, 6 runs (14 atoms, spin-polarised): from 9 s (24 k-points, 2 steps) to 43 s (24 k-points, 15 steps) on 16 vCPUs (Intel Xeon), summing to 2.6 min.", "r²SCAN+U+rVV10 single point with band energies, 3 runs (14 atoms, 120 k-points, spin-polarised): from 27 s (bands at 75 k-points) to 32 s (bands at 34 k-points) on 16 vCPUs (Intel Xeon), summing to 88 s.", "Together these used 2.3 vCPU-hours."]}}